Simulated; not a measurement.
{"film": "amorphous In–Ga–Zn oxide (In:Ga:Zn = 1:4:1)", "defect": "an added O₂ molecule", "series": "O₂ molecules in amorphous In–Ga–Zn oxide (In:Ga:Zn = 1:4:1), from site to site", "method": "Plane-wave PAW DFT in our DFT code, at the one k-point (¼, ¼, ¼) and at the film's own fixed lattice. r²SCAN found the structures, with the middle of a smooth cutoff at 330 eV in the searches and then at 540 eV. HSE06, DD-PBE0 and HISS are single points at those structures, at 510 eV. DD-PBE0 has 1/ε∞ = 0.294 of exact exchange, by the film's calculated ε∞, and HISS is a double range-separated hybrid. An even number of electrons was relaxed without spin, and then tested for a lower magnetic state in r²SCAN, but not in the hybrids. \"HSE06, relaxed\" is no single point, but has each structure converged again in HSE06. At each charge DFT relaxed starting structures about the site. Where a first round of those gave a form of the wanted sort, with an even number of electrons, a learned potential proposed more. The lowest form of that sort was taken, which needn't be the lowest in the cell. Where hops were searched, it then settled, step by step, into any lower minimum that it reaches with its charge kept, either over less than 0.2 eV or, if that minimum is no hop away, by a way no higher than its lowest hop. The film wasn't annealed about it. The two added O stay bonded: as a molecule at 0, a superoxide at −1 and a peroxide at −2. Unlike other even forms, the molecule was relaxed with spin, as a triplet, and has to keep at least 1.4 of its spin of 2 on its own atoms. Two separate added O may lie lower, and so may the charge −4, as two oxide ions. The first starts lay within about 3.5 Å of the chosen O, and were followed wherever they relaxed to. No dispersion correction was added, which would lower a molecule's energy in the film. Its turning and rattling are treated as harmonic vibrations, which is crude in a wide void. A formation energy has the Fermi level at the same method's conduction edge, counts O from ½O₂ at rest, and has Kumagai and Oba's correction for a charge's images. A level (q/q′) is the Fermi level at which those charges' lowest forms tie. Unless they say otherwise, levels are counted from the same method's conduction edge in the perfect cell, with its atoms at rest, so a positive one is in the band. The valence edge is that cell's highest filled level, and a level under it means that the holes would rather be in the band. Two charges' forms may lie at different places, and what is calculated from both then includes the energy of that move. The edges are from a 2×2×2 mesh through Γ. Electrons that spread over more than a quarter of the atoms are the band's, and give no value. Atoms' charges and spins, lengths and harmonic wavenumbers are r²SCAN's, the last with all but the defect's own atoms held. A free energy adds the ideal gases, those atoms' modes and an O₂'s spin states, less the chosen O's three modes for each O of the film that those atoms include or replace, and no other change in the film's vibrations or edges. To see whether the glass itself had relaxed, each of r²SCAN's forms was undone and relaxed, which can miss a gain. A form one hop away wasn't, and may include one. It's the end of a hop that was recorded, and others may end lower. In, Ga and Zn count as bonded to O, F or N within 2.65, 2.35 and 2.5 Å, and to Cl within 0.35 more. Two anions are bonded within 2.1 Å, or 2.3 with Cl. A metal's count of O leaves out an added O₂. Its bond to O is broken or made if it passes that length by 0.15 Å on both sides. Coordinates are in Å from the middle of the defect's anions, or from the O that has most of a lone hole, as are a form's distances to the chosen site and to other forms. The film's change leaves out any atom that is added or taken out, with its bonds.", "film's_making": "The film is modelled by 8 cubic, periodic and stoichiometric cells of 174 atoms, with no surface and no hydrogen of their own. A learned potential cooled each from a melt, at 10 K/ps from 1,900 to 700 K, at no pressure. r²SCAN relaxed the cells to zero pressure, though a cube keeps a shear stress of about 1 GPa, and aged them: it put a vacancy (neutral, and +2) or a proton at each O, or a hydride beside each metal atom, relaxed, undid that and relaxed again, and kept any form that was over 0.04 eV lower with no O–O or metal–metal bond. A wider search can still find lower ones. A sputtered or ALD film isn't made so, and its structure may differ.", "known_errors": "At 30 sites of ten such defects in three compositions, r²SCAN's search was repeated with up to twice the starts and other random shakes. Of their 55 forms, 51 kept their energy within 0.05 eV. The other four differed by 0.3 to 0.5 eV (20 to 35% of r²SCAN's mean gap), two each way, so a search can miss a lower form. In cells four times as large, relaxed again in r²SCAN at the lower cutoff and with no new search, 55 formation energies moved by 0.13 eV, and 39 levels by 0.12 (root mean squares; both about 9% of that gap). Those of charged added O, of two holes and of two trapped electrons moved by up to 0.5. At the same structures, 16 r²SCAN levels differed in VASP by 0.04 eV, and 47 formation energies by 0.08 (root mean squares; 3 and 6% of that gap). From each method's conduction edge, 27 two-electron levels of added O, and of N, F or Cl in an O's place, lay on average 0.60 eV higher in r²SCAN than in the RPA with G₀W₀'s edge, and 0.42 higher in HSE06 (20 and 14% of G₀W₀'s gap). DD-PBE0's and HISS's differed from the RPA's by 2 and 4% of it (root mean squares).", "lab_check": "No energy or level of this defect in an amorphous film was compared with a measurement, so those and their trends with composition are unchecked. We found no sound measured energy of a peroxide of In, Ga or Zn. In crystals, the enthalpies of making Li₂O₂, SrO₂ and BaO₂ from their metals' oxides and O₂ were compared with measured ones, at 298 K and with r²SCAN's harmonic modes. HSE06's were too high by 0.29 eV for each added O (a root mean square; 49% of their size), which misses our bar of 0.2 eV, DD-PBE0's by 49%, HISS's by 41% and r²SCAN's by 27%. HSE06's changes between metals were off by 17% of the measured changes, within our bar of 50%. HSE06's gap of amorphous InGaZnO₄ is 21% under measured ones, and DD-PBE0's and HISS's are 8 to 9% over.", "cell": {"atoms": "In12 Ga48 Zn12 O102", "side_Å": 12.87, "film's_density_g/cm³": 5.53}, "site": "cell 4, site 124, an O that was chosen beside its cell's widest void", "cell's_gap_eV": {"r²SCAN": 1.89, "HSE06": 3.02, "DD-PBE0": 4.16, "HISS": 3.99, "HSE06, relaxed": 3.07}, "calculated_static_permittivity_in_the_correction": 11.9, "charges": [{"charge": "0", "starting_structures": "28, of which 2 shared their charge with a band, or had another spin on the molecule", "it_is": "a triplet O₂ molecule", "bonds": ["O–O at 1.209 Å"], "its_anions": [{"atom": "O", "its_metals_(and_how_many_O_each_has)": "none", "Bader_charge_e": -0.03, "spin": 0.95}, {"atom": "O", "its_metals_(and_how_many_O_each_has)": "none", "Bader_charge_e": -0.07, "spin": 0.91}], "from_the_chosen_site_Å": 2.15, "film's_change": {"furthest_move": "O by 0.82 Å", "move_over_0.5_Å": "1 O and 3 Zn", "bonds_broken": "3 Zn–O", "bonds_made": "2 Zn–O"}, "its_own_atoms'_wavenumbers_cm⁻¹": [1560, 199, 164, 145, 101, 56], "formation_energy_eV": {"r²SCAN": 0.55, "HSE06": 0.92, "DD-PBE0": 0.88, "HISS": 0.78, "HSE06, relaxed": 0.9}, "to_add_for_a_free_energy_eV": {"against": "0.2 bar of O₂", "100 °C": 0.6}}, {"charge": "−1", "starting_structures": "14", "it_is": "a superoxide ion", "bonds": ["O–O at 1.322 Å"], "its_anions": [{"atom": "O", "its_metals_(and_how_many_O_each_has)": "In at 2.30 Å (5 O)", "Bader_charge_e": -0.34, "spin": 0.52}, {"atom": "O", "its_metals_(and_how_many_O_each_has)": "Zn at 2.14 Å (3 O), Zn at 2.18 Å (4 O)", "Bader_charge_e": -0.42, "spin": 0.41}], "from_the_chosen_site_Å": 1.59, "film's_change": {"furthest_move": "O by 1.01 Å", "move_over_0.5_Å": "2 O and 2 Zn", "bonds_broken": "2 Zn–O", "bonds_made": "1 Zn–O"}, "atoms_within_3.5_Å_xyz": "O 0.45 -0.48 -0.02; O -0.45 0.48 0.02; Zn -0.68 1.59 -1.80; Zn -2.20 0.15 1.27; O -0.49 -0.23 -2.53; In 1.72 -0.26 -1.92; O -1.84 -2.00 0.43; O 2.50 1.39 -0.61; O -1.01 0.12 2.80; In -2.10 -1.65 -1.67; O -2.31 2.11 0.78; O 2.88 -0.74 1.67; Ga -0.47 -3.23 1.02", "its_own_atoms'_wavenumbers_cm⁻¹": [1174, 452, 304, 252, 206, 172], "highest_filled_Kohn–Sham_level,_where_it's_over_the_valence_edge_and_lies_at_the_defect,_from_the_conduction_edge_eV": {"r²SCAN": -1.11, "HSE06": -2.33, "DD-PBE0": -3.49, "HISS": -3.38, "HSE06, relaxed": -2.26}, "formation_energy_eV": {"r²SCAN": -0.19, "HSE06": -0.04, "DD-PBE0": -0.57, "HISS": -0.68, "HSE06, relaxed": -0.08}, "of_which_the_images'_correction_in_r²SCAN_eV": 0.11, "to_add_for_a_free_energy_eV": {"against": "0.2 bar of O₂", "100 °C": 0.72}}, {"charge": "−2", "starting_structures": "40", "it_is": "a peroxide ion", "bonds": ["O–O at 1.487 Å"], "its_anions": [{"atom": "O", "its_metals_(and_how_many_O_each_has)": "Ga at 1.99 Å (4 O), Zn at 2.13 Å (4 O)", "Bader_charge_e": -0.69}, {"atom": "O", "its_metals_(and_how_many_O_each_has)": "Ga at 2.04 Å (4 O), Zn at 2.19 Å (4 O), In at 2.35 Å (6 O)", "Bader_charge_e": -0.72}], "from_the_chosen_site_Å": 4.07, "film's_change": {"furthest_move": "O by 0.85 Å", "move_over_0.5_Å": "1 O and 1 Ga", "bonds_broken": "1 Ga–O", "bonds_made": "1 Ga–O"}, "atoms_within_3.5_Å_xyz": "O -0.57 -0.48 0.07; O 0.57 0.48 -0.07; Zn -0.52 1.67 -1.55; Ga -2.29 0.36 0.63; Ga 0.42 1.97 1.33; O -1.29 2.06 0.32; Zn -1.35 -1.31 -1.73; O -0.13 0.01 -2.63; In 2.05 0.09 -1.85; O 1.58 -1.83 -1.34; O 1.77 0.99 2.24; O -1.82 0.20 2.47; O -2.99 -1.29 -0.01; Ga -1.08 -1.46 2.74; O 0.76 -1.70 2.74; O 1.39 2.26 -2.13", "its_own_atoms'_wavenumbers_cm⁻¹": [840, 559, 411, 346, 310, 266], "highest_filled_Kohn–Sham_level,_where_it's_over_the_valence_edge_and_lies_at_the_defect,_from_the_conduction_edge_eV": {"r²SCAN": -0.98, "HSE06": -2.18, "DD-PBE0": -3.34, "HISS": -3.19, "HSE06, relaxed": -2.1}, "formation_energy_eV": {"r²SCAN": -0.73, "HSE06": -0.7, "DD-PBE0": -1.69, "HISS": -1.66, "HSE06, relaxed": -0.77}, "of_which_the_images'_correction_in_r²SCAN_eV": 0.47, "to_add_for_a_free_energy_eV": {"against": "0.2 bar of O₂", "100 °C": 0.78}}], "between_the_charges'_forms_in_r²SCAN_Å": {"0 and −1": 0.6, "0 and −2": 2.9, "−1 and −2": 3.3}, "levels_from_the_conduction_edge_eV": {"(0/−2)": {"r²SCAN": -0.64, "HSE06": -0.81, "DD-PBE0": -1.28, "HISS": -1.22, "HSE06, relaxed": -0.84}, "(0/−1)": {"r²SCAN": -0.74, "HSE06": -0.96, "DD-PBE0": -1.45, "HISS": -1.46, "HSE06, relaxed": -0.99}, "(−1/−2)": {"r²SCAN": -0.54, "HSE06": -0.66, "DD-PBE0": -1.11, "HISS": -0.98, "HSE06, relaxed": -0.68}}, "correlation_energy_U,_the_second_electron's_level_less_the_first's_eV": {"r²SCAN": 0.19, "HSE06": 0.3, "DD-PBE0": 0.34, "HISS": 0.48, "HSE06, relaxed": 0.3}, "stablest_of_these_charges_at_the_conduction_edge,_before_any_hop": {"r²SCAN": "−2", "HSE06": "−2", "DD-PBE0": "−2", "HISS": "−2", "HSE06, relaxed": "−2"}, "those_methods_agree_on_it": true, "note_on_the_runs": "A run of rough relaxations has up to four, with the time of all and the steps of the longest.", "run_times": ["rough r²SCAN relaxations of a search, in our DFT code, 7 runs (176 atoms): 668 to 1,753 s each on 8 vCPUs (AMD EPYC, Intel Xeon).", "rough r²SCAN relaxations of a search, in our DFT code, 29 runs (174 to 176 atoms): 124 to 1,172 s each on 4 vCPUs (AMD EPYC, Intel Xeon).", "relaxations with a learned potential, and not DFT, 2 runs (176 atoms): 8 s each on one shared H100.", "r²SCAN relaxation and single point, in our DFT code (176 atoms): 384 s on 16 vCPUs (AMD EPYC).", "single points in HSE06, DD-PBE0, HISS, with the search for lower states, in our DFT code, 3 runs (176 atoms): 57 to 212 s each on one H100.", "HSE06 relaxation and single point, in our DFT code, 3 runs (176 atoms): 22 to 83 s each on one H100.", "r²SCAN force constants by finite differences, in our DFT code, 4 runs (174 to 176 atoms): 388 to 966 s each on 8 vCPUs (AMD EPYC, Intel Xeon).", "r²SCAN relaxation and single point, in our DFT code, 2 runs (176 atoms): 255 to 529 s each on 8 vCPUs (AMD EPYC).", "the molecule O₂ in each method, in our DFT code (2 atoms): 68 s on one H200.", "rough r²SCAN relaxations of a search, in our DFT code (174 atoms): 8 s on one H200.", "r²SCAN relaxation and single point, in our DFT code (174 atoms): 13 s on one H200.", "single points in HSE06, DD-PBE0, HISS, with the search for lower states, in our DFT code (174 atoms): 36 s on one H200.", "HSE06 relaxation and single point, in our DFT code (174 atoms): 19 s on one H200.", "single points in r²SCAN, HSE06, DD-PBE0, HISS, with the search for lower states, in our DFT code (174 atoms): 114 s on one H200.", "single points in HSE06, with the search for lower states, in our DFT code (174 atoms): 37 s on one H200."]}